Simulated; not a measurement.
{"formula": "Pd4Zn3", "space_group": "R-3", "property": "orbital make-up of the electronic states", "method": {"name": "r²SCAN, with Löwdin's projections of the states", "program": "our DFT code", "known_error": "In our tests on 61 crystals, our DFT code and VASP agreed within 0.05 eV on a centre and 1 point on a share nine times in ten, but another choice of orbitals often changes a share by 10 to 60% of itself, and typically moves a centre by 0.1 eV, or by 0.3 for an early metal's d and 0.7 for a metal's p."}, "notes": ["Our DFT code projects the states on free atoms' orbitals, made orthogonal by Löwdin's method, and our own script averages over energy, so counts and shares are approximate.", "A shell's centre is the mean energy of the middle 80% of its filled states, over all its element's atoms, and its marks are the means around their 10% and 90% points. Its count includes its share of the bonds, so a formally empty shell has one too.", "In our tests against measurement (in arXiv:1505.05245 and arXiv:2007.11150), r²SCAN put the d states of Zn and Cd 1.6 to 3.2 eV too high.", "Energies are from the Fermi level, and states are counted down to −12 eV, or −17 for Zn 3d. A shell may have gaps between its marks, so its centre is a mean and needn't be a level. Weight in a distant band can pull a mark far out, and the centre too.", "Densities of states are of both spins, and are converged to about 5%, except beside narrow peaks and in dips. Those at the Fermi level are averaged over about 0.1 eV, so beside a steep edge they take in its tail."], "caution": "Some of these results are doubtful; see the notes after them.", "structure": {"cell": {"a": 11.355, "c": 5.304}, "sites": [["Pd", "3a", 0, 0, 0], ["Pd", "3b", 0, 0, 0.5], ["Pd", "18f", 0.0498, 0.2473, 0.1726], ["Zn", "18f", 0.0476, 0.2316, 0.6798]], "relaxed_in": "r²SCAN", "starting_structure": "a calculated one from the Alexandria database"}, "values": {"filled_shells": {"Pd 4d": {"electrons_per_atom": 9.6, "centre_eV": -3.16, "lower_mark_eV": -5.3, "upper_mark_eV": -1.5}, "Zn 3d": {"electrons_per_atom": 10.0, "centre_eV": -7.44, "lower_mark_eV": -7.7, "upper_mark_eV": -6.6}}, "states_at_the_fermi_level_per_eV_per_atom": 0.39, "mean_states_per_eV_per_atom_in_ranges_from_the_fermi_level": {"−1.5 to 0 eV": 0.53, "−0.3 to 0 eV": 0.29, "0 to 0.3 eV": 0.38, "0 to 1.5 eV": 0.32}, "shares_at_the_fermi_level_percent": {"Pd 4d": 40, "Zn 3d": 1, "the rest": 59}, "states_at_the_fermi_level_per_eV_per_atom_of_its_element": {"Pd 4d": 0.28, "Zn 3d": 0.006}}, "ground_state": {"method": "r²SCAN", "program": "our DFT code", "energy_above_hull_meV_per_atom": 13, "magnetic_order": "none"}, "notes_on_the_results": {"notes": ["Within 1.5 eV of the Fermi level the density of states, per eV and atom and averaged over about 0.1 eV, is highest (1.29) at −1.40 eV. Within 1.5 eV of the Fermi level it is lowest (0.21) at −0.30 eV.", "The rest of the states lies in shells that aren't named, such as most elements' outer s, or in no orbital, as between the atoms. At the Fermi level it is so large that the named shells are a poor description. Most metals' empty p shells aren't projected on, so their neighbours' counts and shares take in part of that weight."]}, "run_times": {"this_property": ["Our DFT code, r²SCAN single point with density of states (14 atoms, 8×8×8 k-mesh, 14×14×14 k-mesh for the density of states): 59 s on 16 vCPUs (AMD EPYC)."]}}